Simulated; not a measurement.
{"material": "amorphous Ge₂₀Si₁₃Te₆₇", "family": "selector and phase-change alloys", "design": {"base": "Te", "second": "Si", "second_percent": 13, "third": "Ge", "third_percent": 20, "fourth": null, "fourth_percent": 0}, "nominal_atomic_percent": {"Ge": 20.0, "Si": 13.0, "Te": 67.0}, "method": "One cell of this glass, which learned potentials quenched from the melt and DFT then relaxed. One cell's values scatter about the glass's. The melts were cooled under a load, which was chosen to bring six trial glasses near their measured densities. So fast a quench leaves more disorder than a real glass has, and the composition may really crystallise or unmix. VASP then calculated the cells in r²SCAN+rVV10 at one k-point, without spin. A cell counts as relaxed if no force is over 0.15 eV/Å. A learned potential proposes how the ions follow a strain or a field, and directions in which it slides are pinned. That can leave one cell's modulus a fifth too high. The moduli are Voigt's averages, an upper bound. Neighbours are counted within 0.4 Å of the sum of their covalent radii but not across four-membered rings, and their means are over the atoms. The mean bond length averages each kind of bond's median. The formation energy is from the elements' crystals and molecules, whose runs had their own cutoff and k-meshes, with no correction. The electrons' responses are plain r²SCAN's. The spectrum is of independent electrons on a finer mesh, with the empty bands raised by HSE06's shift. Tauc's line is fitted where α is 100,000 to 400,000 per cm. The index is at 1550 nm, from that spectrum alone. The index leaves out the defects' absorption, below the Tauc gap or under 0.25 eV in r²SCAN. A nearly gapless cell's index can be a fifth from the others'.", "check_against_measurements": {"summary": "Against measurements on chalcogenide films and glasses, this method's mean error, and its root-mean-square error in a change, were: density 3% low and 4% (32 cases, and 1 with no value); Young's modulus 14% low and 20% (32 cases); index 7% high and 11% (18 cases); dielectric constant κ 4% high and 24% (8 cases, and 2 with no value); Tauc gap 22% low and 29% (27 cases). Over amorphous materials of all sorts, they were 1% high and 2% for 50 bond lengths, and 1% high and 13% for 53 coordination numbers. Between like materials the Tauc gap did no better than predicting no change. There were too few cases to judge dielectric constant κ. No formation energy or thermal conductivity was compared.", "properties": {"density": {"bar": "met", "least_change_taken_as_resolved": "10%"}, "Young's modulus": {"bar": "missed, with an error in a change of 20%, against a bar of 13% and 44% for predicting no change", "least_change_taken_as_resolved": "22%"}, "refractive index": {"bar": "missed, with an error in a change of 11%, against a bar of 3.5% and 22% for predicting no change", "least_change_taken_as_resolved": "13%"}, "mean bond length": {"bar": "missed, with an error in a change of 2.7% among films, against a bar of 2% and 22% for predicting no change", "least_change_taken_as_resolved": "4%"}, "mean coordination number": {"bar": "missed, with an error in a change of 13% (15% among films), against a bar of 10% and 69% for predicting no change", "least_change_taken_as_resolved": "17%"}}, "failed": {"Tauc gap, between like materials": "an error in a change of 29%, against a bar of 9% and 24% for predicting no change"}}, "atoms_in_the_cell": {"Ge": 20, "Si": 13, "Te": 67}, "density_g_per_cm3": 5.06, "youngs_modulus_gpa": 22.286, "mean_coordination": 2.7, "mean_bond_length_angstrom": 2.636, "formation_energy_ev_per_atom": 0.036, "static_dielectric_constant": 23.309, "refractive_index": 3.846, "tauc_gap_ev": 0.851, "bulk_modulus_gpa": 18.099, "shear_modulus_gpa": 8.606, "electronic_dielectric_constant": 12.511, "hse06_gap_between_levels_at_gamma_ev": 1.006, "failures": [], "structure_from_the_learned_potential": {"cubic_cell_side_angstrom": 14.98, "positions_angstrom": {"Ge": [[2.863, 12.084, 13.63], [7.991, 12.921, 1.438], [2.165, 7.695, 13.792], [11.041, 0.084, 2.282], [7.278, 6.533, 14.257], [10.492, 5.248, 7.638], [4.229, 4.936, 12.744], [12.194, 11.939, 8.639], [12.076, 7.18, 7.267], [9.227, 1.952, 7.096], [10.9, 7.195, 14.965], [13.69, 13.378, 12.753], [4.113, 8.61, 2.572], [5.125, 2.508, 0.819], [12.592, 0.324, 11.662], [14.683, 10.369, 0.169], [8.613, 12.992, 10.324], [9.458, 10.316, 7.099], [3.349, 0.716, 0.682], [1.09, 13.055, 12.072]], "Si": [[9.867, 12.877, 12.433], [13.739, 9.883, 5.689], [0.096, 9.085, 7.484], [7.15, 8.897, 4.2], [9.928, 6.056, 11.285], [0.265, 2.722, 4.4], [2.329, 9.497, 6.895], [12.166, 4.43, 12.551], [2.632, 2.269, 7.375], [3.732, 3.558, 5.713], [4.38, 8.606, 13.256], [6.225, 0.426, 8.563], [11.258, 3.258, 4.156]], "Te": [[6.89, 1.965, 13.982], [14.486, 8.171, 1.77], [12.941, 5.555, 14.672], [1.498, 12.449, 9.556], [7.326, 13.905, 6.818], [7.94, 8.189, 6.461], [12.797, 14.753, 9.137], [9.42, 8.001, 12.841], [0.386, 1.456, 6.578], [9.258, 12.048, 3.551], [5.973, 6.783, 3.515], [4.249, 10.701, 11.91], [8.936, 6.474, 1.626], [5.511, 1.885, 5.044], [2.129, 11.804, 6.003], [4.493, 5.949, 6.473], [4.062, 9.078, 8.596], [5.976, 8.788, 0.2], [12.387, 1.758, 0.827], [8.519, 6.14, 9.199], [8.229, 11.776, 13.996], [4.688, 13.988, 14.177], [13.456, 4.523, 4.319], [2.293, 4.075, 3.734], [9.865, 14.23, 8.265], [12.853, 12.197, 5.996], [8.996, 9.33, 2.513], [11.987, 11.5, 12.14], [2.376, 10.843, 0.836], [11.504, 0.82, 4.784], [0.09, 1.003, 2.535], [12.367, 6.201, 10.75], [1.296, 1.558, 14.275], [2.608, 14.812, 3.002], [5.681, 11.521, 7.813], [1.745, 5.547, 12.342], [11.762, 9.5, 0.703], [5.562, 6.971, 11.707], [14.006, 13.748, 0.304], [3.824, 0.045, 7.704], [10.238, 0.338, 12.79], [11.2, 9.093, 8.846], [2.014, 0.497, 11.799], [8.512, 0.472, 1.69], [6.472, 3.286, 2.925], [11.791, 12.644, 1.778], [1.941, 6.785, 1.282], [11.406, 2.985, 8.409], [2.434, 3.351, 9.616], [7.138, 2.734, 8.696], [11.969, 8.265, 4.893], [2.421, 7.769, 4.982], [7.818, 10.613, 9.365], [5.124, 2.671, 11.88], [5.417, 12.447, 1.79], [9.705, 3.904, 12.577], [4.685, 5.056, 0.331], [14.587, 6.657, 7.886], [6.4, 14.265, 10.83], [0.666, 10.072, 3.902], [2.988, 6.018, 8.897], [13.836, 2.62, 11.946], [14.436, 10.527, 9.525], [9.348, 4.524, 5.331], [0.195, 9.047, 12.888], [10.387, 3.472, 1.792], [5.422, 10.742, 4.19]]}}, "structure_relaxed_by_dft": {"cubic_cell_side_angstrom": 15.04, "positions_angstrom": {"Ge": [[2.834, 12.185, 13.668], [8.041, 12.988, 1.482], [2.149, 7.794, 13.849], [11.139, 0.069, 2.273], [7.286, 6.537, 14.248], [10.538, 5.252, 7.674], [4.233, 5.001, 12.768], [12.165, 11.974, 8.706], [12.145, 7.172, 7.352], [9.223, 2.0, 7.023], [10.881, 7.186, 15.0], [13.757, 13.432, 12.82], [4.037, 8.647, 2.663], [5.163, 2.506, 0.768], [12.644, 0.269, 11.666], [14.688, 10.375, 0.219], [8.68, 12.98, 10.352], [9.556, 10.245, 7.093], [3.382, 0.724, 0.643], [1.073, 13.112, 12.069]], "Si": [[9.908, 12.896, 12.496], [13.787, 9.934, 5.754], [0.09, 9.14, 7.546], [7.135, 8.913, 4.203], [9.903, 6.096, 11.298], [0.315, 2.736, 4.469], [2.316, 9.589, 6.935], [12.204, 4.422, 12.597], [2.751, 2.352, 7.431], [3.827, 3.646, 5.743], [4.372, 8.681, 13.306], [6.277, 0.411, 8.62], [11.391, 3.262, 4.206]], "Te": [[6.902, 1.969, 13.952], [14.49, 8.184, 1.849], [13.003, 5.608, 14.676], [1.428, 12.514, 9.509], [7.319, 13.948, 6.819], [7.928, 8.172, 6.473], [12.887, 14.722, 9.151], [9.417, 8.054, 12.869], [0.491, 1.519, 6.673], [9.371, 12.029, 3.517], [5.887, 6.78, 3.55], [4.275, 10.796, 11.972], [8.874, 6.423, 1.532], [5.673, 2.022, 5.112], [2.105, 11.889, 6.034], [4.493, 6.069, 6.484], [4.049, 9.171, 8.635], [5.964, 8.737, 0.204], [12.419, 1.739, 0.756], [8.514, 6.137, 9.203], [8.249, 11.849, 14.088], [4.696, 14.037, 14.202], [13.575, 4.549, 4.442], [2.328, 4.1, 3.787], [9.863, 14.225, 8.258], [12.889, 12.24, 6.076], [9.027, 9.323, 2.547], [12.033, 11.524, 12.299], [2.409, 10.823, 0.758], [11.67, 0.812, 4.782], [0.139, 1.007, 2.608], [12.357, 6.201, 10.777], [1.323, 1.581, 14.304], [2.648, 14.864, 2.971], [5.751, 11.52, 7.794], [1.733, 5.612, 12.408], [11.809, 9.45, 0.724], [5.506, 7.073, 11.675], [14.148, 13.874, 0.308], [3.819, 0.098, 7.926], [10.238, 0.337, 12.66], [11.208, 9.036, 8.954], [1.991, 0.523, 11.83], [8.59, 0.469, 1.742], [6.538, 3.297, 2.868], [11.989, 12.705, 1.814], [1.95, 6.847, 1.283], [11.372, 2.967, 8.433], [2.47, 3.481, 9.648], [7.243, 2.714, 8.782], [11.983, 8.326, 4.997], [2.371, 7.872, 4.989], [7.866, 10.601, 9.355], [5.082, 2.706, 11.902], [5.475, 12.386, 1.77], [9.725, 3.964, 12.678], [4.723, 5.059, 0.296], [14.7, 6.704, 7.942], [6.449, 14.232, 10.849], [0.622, 10.159, 3.929], [2.995, 6.149, 8.971], [13.847, 2.587, 11.986], [14.451, 10.567, 9.572], [9.4, 4.468, 5.386], [0.117, 9.081, 12.966], [10.524, 3.492, 1.849], [5.508, 10.871, 4.242]]}}, "run_times": ["melt and quench on a learned NEP in LAMMPS, and an anneal on PET-MAD-S 1.6, 6 runs (100 atoms): 839 to 873 s each on 4 vCPUs (AMD EPYC).", "r²SCAN+rVV10 relaxation in VASP, 6 runs (100 atoms): 445 to 3,018 s each on 16 vCPUs (AMD EPYC, Intel Xeon).", "r²SCAN response to a field in VASP, 4 runs (100 atoms): 1,345 to 2,995 s each on 16 vCPUs (AMD EPYC, Intel Xeon).", "r²SCAN+rVV10 force constants in VASP, 4 runs (100 atoms): 642 to 947 s each on 16 vCPUs (AMD EPYC, Intel Xeon).", "r²SCAN+rVV10 elastic constants in VASP, 6 runs (100 atoms): 1,178 to 1,995 s each on 16 vCPUs (AMD EPYC, Intel Xeon).", "HSE06 levels in VASP, 4 runs (100 atoms): 143 to 317 s each on 16 vCPUs (AMD EPYC, Intel Xeon).", "r²SCAN optical spectrum in VASP, 4 runs (100 atoms): 488 to 736 s each on 16 vCPUs (AMD EPYC, Intel Xeon)."]}